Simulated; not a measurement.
{"formula": "NiIr5", "space_group": "Pmmn", "property": "electric field gradients and quadrupole couplings", "method": {"name": "r²SCAN", "program": "dft", "known_error": "These runs use the DFT code's usual PAW data, as the ground state did."}, "notes": ["The gradients are for atoms at rest. Vzz is the tensor's principal value of largest size. A coupling is the size of eQVzz/h, for the isotope's tabulated quadrupole moment Q (Stone, IAEA, INDC(NDS)-0833, 2021). A site's number counts its element's sites in the structure's order.", "Spin–orbit coupling is left out, which can move the gradients at and beside Ir. In our tests it moved some heavy elements' by next to nothing, and Bi's in Bi₂Se₃ by over half.", "The gradients are those of the magnetic state, whose order, uneven filling of the orbitals or slight distortion can give a site a gradient or an asymmetry that the structure's symmetry forbids. Where it makes a site's atoms differ, the largest is given. An NQR line leaves out the hyperfine field of that order, which would split it."], "caution": "Some of these results are doubtful; see the notes after them.", "values": {"sites": {"Ni": {"Vzz_1e21_V_per_m2": null}, "Ir1": {"Vzz_1e21_V_per_m2": -5.18, "asymmetry": 0.12, "Vzz_axis": "along a", "isotope": "191Ir", "quadrupole_coupling_size_MHz": 102, "highest_NQR_line_MHz": 51.2}, "Ir2": {"Vzz_1e21_V_per_m2": -6.74, "asymmetry": 0.52, "Vzz_axis": "at 42° to its shortest bond (to Ir)", "isotope": "191Ir", "quadrupole_coupling_size_MHz": 133, "highest_NQR_line_MHz": 69.4}, "Ir3": {"Vzz_1e21_V_per_m2": 6.02, "asymmetry": 0.72, "Vzz_axis": "at 20° to its shortest bond (to Ir)", "isotope": "191Ir", "quadrupole_coupling_size_MHz": 119, "highest_NQR_line_MHz": 64.3}}}, "structure": {"origin_choice": 2, "cell": {"a": 3.79, "b": 8.051, "c": 5.383}, "sites": [["Ni", "2a", 0.25, 0.25, 0.1274], ["Ir", "2a", 0.25, 0.25, 0.622], ["Ir", "4e", 0.25, 0.5814, 0.6261], ["Ir", "4e", 0.25, 0.5849, 0.1213]], "relaxed_in": "r²SCAN", "starting_structure": "a calculated one from the Alexandria database"}, "ground_state": {"method": "r²SCAN", "program": "dft", "energy_above_hull_meV_per_atom": 38, "magnetic_order": "antiferromagnetic", "kind_of_order_is_decided_in_this_method": false}, "notes_on_the_results": {"notes": ["In 10²¹ V/m², Vzz comes out as −0.16 (asymmetry 0.26) at Ni. That isn't given as a value, since it changes much with the k-points.", "At Ir1, a coarser mesh of k-points changes the gradient by 6%.", "By Löwdin's projections in the DFT code, Ir1's d orbitals hold 7.90 electrons, and dxy + dx²−y² − (dxz + dyz)/2 − dz² is +0.01, with z along the axis of Vzz; Ir2's d orbitals hold 7.85 electrons, and dxy + dx²−y² − (dxz + dyz)/2 − dz² is −0.01, with z along the axis of Vzz; Ir3's d orbitals hold 7.89 electrons, and dxy + dx²−y² − (dxz + dyz)/2 − dz² is +0.02, with z along the axis of Vzz. These counts move charge from anions to cations, so they compare only between sites with like neighbours, and to about 0.03 electron. A positive imbalance makes Vzz more positive, but uneven p orbitals, which aren't counted, often outweigh it.", "The gradient at Ir1, Ir2 and Ir3 is less sure than the known error says.", "The remaining notes are on the crystal's structure and ground state.", "The magnetic order is undecided, since the lowest states are too close to rank with confidence. DFT often gives a metal weak moments that the real one lacks, so this one's may not be real."]}, "run_times": {"this_property": ["r²SCAN single point with electric field gradients (24 atoms, 560 k-points, spin-polarised): 6.1 min on 16 vCPUs (Intel Xeon).", "r²SCAN single point with electric field gradients on a coarser k-mesh as a check (24 atoms, 264 k-points, spin-polarised): 77 s on 16 vCPUs (Intel Xeon).", "r²SCAN single point (24 atoms, 336 k-points, spin-polarised): 1.7 min on 16 vCPUs (AMD EPYC).", "Together these used 2.4 vCPU-hours."]}}